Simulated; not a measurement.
{"formula": "Y6AgGa5", "space_group": "Cmmm", "property": "optical response and colour of a metal", "method": {"name": "r²SCAN", "program": "dft", "known_error": "In our tests on 21 metals, its reflectance near 633 nm missed the measured one by 4 percentage points in the median, but by 19 to 28 in copper, TiN and AuAl₂, and in an earlier test by 38 in VN."}, "notes": ["The spectrum is that of independent particles, without local fields or spin–orbit coupling. The free electrons' damping isn't calculated, but taken as 0.1 eV. The transitions between bands are smeared by 0.1 eV, and their lifetimes, which would smooth peaks and dips, are left out.", "A reflectance is a flat surface's at normal incidence, and the colour is that of its mirror reflection in daylight. They and ε are means over polarisations. The film is free-standing and has that mean ε, and the sunlight is AM1.5G. The sphere is far smaller than the wavelength, and a value for a range is a mean over photon energy.", "The lowest plasmon is taken as the first energy at which ε₁ rises through zero with an ε₂ under 2, or under 5 if that zero is sharp. The strongest peak of energy loss can lie far higher. Over 8 eV ε₁ often grazes zero, so the plasmon can be many eV wide, and another zero could have counted. Its energy hasn't been tested against measurement."], "values": {"unscreened_plasma_energy_of_free_electrons_eV": 2.88, "least_unscreened_plasma_energy_over_polarisations_eV": 2.76, "polarisation_of_plasmon_and_onset": "none, as they are those of the mean ε", "lowest_plasmon_eV": 13.29, "interband_onset_eV": null, "reflectance_percent": {"450 nm": 58, "550 nm": 58, "633 nm": 59, "650 nm": 59}, "permittivity_at_633_nm": {"ε1": -1.5, "ε2": 26}, "interband_ε2": {"0.5 eV": 25, "0.75 eV": 15, "1 eV": 19, "1.25 eV": 33, "1.5 eV": 37, "2 eV": 25, "3 eV": 14, "5 eV": 5.6}, "plasmonic_quality_−ε1/ε2_at_633_nm": 0.06, "colour_CIELAB": {"L*": 81, "a*": 1, "b*": 1, "C*": 1}, "sunlight_absorbed_by_an_opaque_piece_percent": 42, "daylight_through_a_10_nm_film_percent": 19, "width_of_hyperbolic_range_eV": 0.0, "absorption_of_a_small_sphere_in_water_um2_per_um3": {"400 to 700 nm": 14, "700 to 1350 nm": 3.4}, "mean_interband_ε2_from_800_to_2500_nm": 25}, "structure": {"cell": {"a": 5.065, "b": 15.225, "c": 7.147}, "sites": [["Y", "4k", 0, 0, 0.2532], ["Y", "8n", 0, 0.3317, 0.2506], ["Ag", "2b", 0.5, 0, 0], ["Ga", "2c", 0.5, 0, 0.5], ["Ga", "4i", 0, 0.1604, 0], ["Ga", "4j", 0, 0.1657, 0.5]], "relaxed_in": "r²SCAN", "starting_structure": "a calculated one from the Alexandria database"}, "ground_state": {"method": "r²SCAN", "program": "dft", "energy_above_hull_meV_per_atom": 85, "magnetic_order": "none"}, "notes_on_the_results": {"notes": ["The free electrons' plasma energy is 2.88 eV (2.8 along a, 2.8 along b and 3.0 along c). The mean ε₁ first rises through zero at 0.68 eV, but with an ε₂ of 17 that is too damped to count as a plasmon. The lowest zero that is sharp, or has little loss, is the plasmon at 13.29 eV.", "Up to 8 eV, the mean ε₂ of the transitions between bands has a local peak of 38 at 1.4 eV. It is already over 1 at 0.3 eV, the lowest energy that is looked at, so no onset is given. A clear window, in which it stays under 1 just above the plasmon, is looked for only where the plasmon lies under 5 eV.", "At 633 nm, depending on the polarisation, it reflects 57% along a, 60% along b and 59% along c, a contrast of 3 points.", "The absorption of a small sphere of it in water has no strong, clear peak between 0.5 and 5 eV, but rises to 85 μm² per μm³ by 5 eV. The sphere's plasmon needs ε₁ near −3.5 and a small ε₂.", "From 1.66 eV to 1.85 eV, ε₁ is negative for one polarisation and positive for another. But to count as hyperbolic it has to be larger in size than ε₂ in both, and no such range is 0.05 eV wide. Within that stretch it comes nearest at 1.79 eV, where ε is 0.37 + 28i along a, −1.4 + 30i along b and 1.6 + 31i along c."]}, "run_times": {"this_property": ["r²SCAN single point with independent-particle optics (12 atoms, 216 k-points, 108-point k-mesh for the optics, 184 bands, k·p interpolation between the k-points): 89 s on 4 vCPUs (AMD EPYC)."]}}